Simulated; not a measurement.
{"formula": "Tl3SbS4", "space_group": "P-1", "property": "surface energy and band edges", "of": {"face": "(1 -1 0)", "termination": "Tl, with Tl at 0.39 Å and S at 0.71 Å beneath it as cut"}, "method": {"name": "r²SCAN+rVV10 on a slab, with HSE06 for the band edges that are marked so", "program": "dft", "known_error": "In our tests on ten faces, ionisation energies were on average 0.4 eV off in HSE06 and 0.8 in r²SCAN, and up to 1.1 and 1.7 too low (MgO), and seven faces' affinities 0.3 and 0.4 eV off on average, and up to 0.9 and 1.2; the surface energy is untested."}, "notes": ["The cut isn't flat, but goes round some atoms.", "The cut breaks 9.0 Tl–S (3.22 to 3.45 Å) bonds per nm², besides 6.8 Tl–S (3.56 to 3.62 Å) and 3.4 Tl–Tl (3.46 to 3.52 Å) contacts, for the two new faces together.", "The slab is bare and stoichiometric. A learned potential (PET-OMat) chose its cut and starting positions, from which r²SCAN+rVV10 relaxed it, with its middle held. A reconstruction may have been missed.", "The remaining notes are on the crystal's structure and ground state.", "A measured crystal that otherwise matches it is reported with a distortion to a lower symmetry, which the calculated one lacks.", "The gap in r²SCAN+rVV10 is typically 20 to 30% too narrow, by our tests."], "values": {"surface_energy_J_per_m2": 0.28, "ionisation_energy_eV": 5.09, "electron_affinity_eV": 3.54, "ionisation_energy_hse06_eV": 5.26, "electron_affinity_hse06_eV": 3.27, "gap_at_face_eV": 1.55, "tensile_surface_stress_averaged_over_directions_N_per_m": 0.1, "outer_atoms_move_out_from_slab_middle_A": {"Tl": -0.23}}, "structure": {"cell": {"a": 6.261, "b": 6.353, "c": 11.623, "alpha": 94.55, "beta": 98.6, "gamma": 103.88}, "sites": [["Tl", "2i", 0.0409, 0.0566, 0.2875], ["Tl", "2i", 0.2281, 0.7766, 0.006], ["Tl", "2i", 0.291, 0.7611, 0.4867], ["Sb", "2i", 0.442, 0.4784, 0.7567], ["S", "2i", 0.1866, 0.5456, 0.2289], ["S", "2i", 0.2444, 0.3135, 0.5683], ["S", "2i", 0.2816, 0.2978, 0.9037], ["S", "2i", 0.4433, 0.8485, 0.7732]], "relaxed_in": "r²SCAN+rVV10", "starting_structure": "a measured one from the Crystallography Open Database", "slab": {"atoms": 80, "thickness_A": 24.8, "surface_cell": {"a": 7.78, "b": 11.62, "gamma": 100.7}}}, "ground_state": {"method": "r²SCAN+rVV10", "program": "dft", "energy_above_hull_meV_per_atom": 0, "magnetic_order": "none"}, "notes_on_the_results": {"notes": ["The values leave out spin–orbit coupling, which takes the crystal's gap from 1.55 to 1.48 eV, and can move both band edges.", "The remaining notes are on the crystal's structure and ground state.", "The crystal's relaxation began in space group P1 with 16 atoms in the primitive cell, and ended within 0.03 Å of the higher symmetry of space group P-1."]}, "run_times": {"this_property": ["The learned potential PET-OMat, first guess at the structure, which DFT may not use (16 atoms): 9 s on 4 vCPUs (AMD EPYC).", "The learned potential PET-OMat, screening and relaxations of candidate slabs, 3 runs (at most 128 atoms): from 41 s (1 face) to 7.8 min (17 faces) on 16 vCPUs (AMD EPYC), summing to 9.9 min.", "r²SCAN+rVV10 relaxation in a fixed cell, 8 runs (cell with vacuum): from 20 s (16 atoms, 9 k-points, 6 steps) to 3.2 min (80 atoms, 6 k-points, 5 steps) on 16 vCPUs (Intel Xeon), summing to 8.9 min.", "r²SCAN+rVV10 single point, 13 runs: from 10 s (16 atoms, 30 k-points) to 85 s (80 atoms, 6 k-points, cell with vacuum) on 16 vCPUs (Intel Xeon), summing to 7.2 min.", "r²SCAN+rVV10 single point, 2 runs (16 atoms, 4 k-points, cell with vacuum): 15 s each on 4 vCPUs (Intel Xeon).", "r²SCAN+rVV10 single point with band energies, 4 runs (cell with vacuum): from 66 s (32 atoms, 16 k-points, bands at 20 k-points) to 4.7 min (80 atoms, 6 k-points, bands at 17 k-points) on 16 vCPUs (Intel Xeon), summing to 9.2 min.", "r²SCAN+rVV10 single point with band energies, 2 runs (16 atoms, bands at 1 k-point): 17 s (18 k-points) and 20 s (24 k-points) on 4 vCPUs (Intel Xeon).", "HSE06 single point with band energies (16 atoms, 24 k-points, bands at 4 k-points): 45 s on 32 vCPUs (Intel Xeon).", "HSE06 single point, 4 runs (4 k-points, cell with vacuum): from 17 s (16 atoms) to 2.9 min (48 atoms) on 16 vCPUs (Intel Xeon), summing to 5.0 min.", "Together these used 11 vCPU-hours.", "These runs were for 4 cuts of its faces together."]}}